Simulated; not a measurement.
{"formula": "InAs", "space_group": "F-43m", "property": "the optical frequencies, with the atoms that move in each", "method": {"name": "lattice dynamics at Γ, starting from the crystal as relaxed in HSE06+D3", "program": "our DFT code", "run_in": "HSE06+D3", "as_run": ["Our DFT code calculated the vibrations at Γ by perturbation theory in HSE06+D3, for the relaxed crystal."], "in_general": "The harmonic frequencies at the zone centre of the primitive cell are calculated in the ground state's own method and magnetic order, for a metal or an insulator. They leave out the longitudinal shift, anharmonicity and the rest of the zone, so they can't show that a crystal is stable. Against 15 or more crystals' measurements, r²SCAN's and HSE06's highest frequency was typically 2 or 3% off, more if soft. Our DFT code gives the force constants, or VASP the forces on displaced atoms, from which our own scripts take them. The scripts impose the crystal's symmetry and the acoustic sum rule, and find the modes."}, "notes": ["Our DFT code calculated the vibrations at Γ by perturbation theory in HSE06+D3, for the relaxed crystal."], "structure": {"cell": {"a": 6.026}, "sites": [["In", "4a", 0, 0, 0], ["As", "4c", 0.25, 0.25, 0.25]], "relaxed_in": "HSE06+D3", "starting_structure": "a measured one from the Crystallography Open Database"}, "values": {"lowest_optical_vibration_at_Γ_in_cm⁻¹": 225, "highest_vibration_at_Γ_without_the_longitudinal_shift_in_cm⁻¹": 225}, "notes_on_the_results": {"notes": ["Optical vibrations at Γ in cm⁻¹: 225 (×3). Its kinetic energy is 61% As and 39% In. In a polar crystal these are the transverse frequencies.", "Each element's frequency in cm⁻¹, if one of its atoms moved in every primitive cell, all in step, with the other atoms held, as a root mean square over sites and directions: In 141 and As 175. The root mean square of all the frequencies at Γ, with the three acoustic ones as zero, is 159 cm⁻¹."]}, "run_times": {"this_calculation": ["Our DFT code, HSE06+D3 DFPT Γ-point phonons with their ground state (2 atoms, 9×9×9 k-mesh): 44 s on 32 vCPUs (AMD EPYC)."]}}